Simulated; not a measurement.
{"subject": "Diffusion of one Zn adatom on bare β-Mo₂N(001)", "series": ["Adatoms on bare β-Mo₂N(001), in which the adatom changes", "Zn adatoms on bare faces of compounds and semiconductors, in which the substrate changes"], "substrate": "The cell has Mo₆₄N₃₂ and one adatom, in 12.01 × 12.01 Å at 90°, and is 21.9 Å high. The slab was cut from the bulk crystal, with 4 atomic layers. The lowest 2 are held at the bulk's places. The best arrangements from annealing with the learned potential PET-MAD-S were at most 0.01 eV lower in DFT. Its lattice constants are r²SCAN+rVV10's. In r²SCAN+rVV10 this slab is slightly lower with weak magnetic moments, which may be an artefact of the functional. The clean slab was relaxed in each semilocal method, also from one random shake, which found nothing lower by over 0.02 eV.", "method": {"rev-vdW-DF2": "Plane-wave PAW in the DFT code, with a cutoff of 510 eV (the middle of a smooth one), 3 × 3 k-points centred on Γ, Gaussian smearing of 0.15 eV extrapolated to zero, and a dipole correction. Sites and saddles were run without spin, unless a test of each found a lower magnetic state. Each site and saddle is converged to 0.03 eV/Å on DFT's own forces, and each saddle's DFT curvature along its path is negative or nearly zero, unless a doubt says otherwise. Forces had an SCF tolerance of 1e-6 eV an atom, which is looser than the default. Each energy had the default, and the program's search for lower electronic states. In a magnetic slab that search keeps the order of the slab's moments.", "r²SCAN+rVV10": "Converged in the same way in the same cell, with a cutoff of 510 eV. Its points began at rev-vdW-DF2's, and it had no search of its own for other sites or paths.", "RPBE": "Converged in the same way in the same cell, with a cutoff of 510 eV. Its points began at rev-vdW-DF2's, and it had no search of its own for other sites or paths.", "search": "The learned potential PET-MAD-S v1.6.0 and then PET-OMAD-S v1.0.0, corrected to this case's 32 rev-vdW-DF2 points, proposed the structures. From 9 unlike places it found 1 site and traced 3 paths between sites. Exchange with the surface's atoms isn't covered. Every energy here is DFT's, but which sites a saddle joins, and the stability of each point in other directions, rest on that corrected potential.", "left_out": "The energies have no zero-point or thermal part, and no spin–orbit coupling. The cell is neutral, and the surface has no defects but those named."}, "known_errors": ["Against 87 measured barriers on flat faces, mostly of metals, r²SCAN+rVV10's median error is 26% (0.08 eV), more often too high than too low, which misses our mark of 20%. Between cases that share an adatom or a substrate and differ by over 0.1 eV, it has the right order in 169 of 186 pairs, with a mean error of 47% of the mean difference. The measurements have errors too, and those of different laboratories sometimes differ severalfold. Only 9 of them aren't on metals (Ge(001), Si(001), TiO2(110), graphene), and there the median error is 31% (0.09 eV), or 26% in PBEsol.", "Against 26 measured adsorption energies of metal atoms, nearly all on metals, r²SCAN+rVV10's median error is 26% (0.53 eV; always guessing the measured median gives 15%), and it binds too strongly in 21. That misses our mark of 10%.", "A harder search from other starts, begun on another potential, was made for 19 random cases of this sort (4 slower ones, on the less symmetric faces above all, had not ended, and may do worse). It changed 1 of 18 barriers by over 0.03 eV (+0.12 eV), and 3 more had a value in only one of the searches. Rearranged structures are only met by chance, and it met one over 0.1 eV below the usual search's lowest in 4 of those cases. In one its lowest site was 0.1 eV (3%) lower.", "Thicker or wider slabs of this sort weren't tried with an adatom."], "meanings": "An adsorption energy is from the clean slab and the free atom, and is negative where the atom binds. A barrier for hopping is the highest saddle on the lowest route that was found from the adatom's lowest site to a copy of it, less that site's energy. A structure counts as rearranged, and not as a site, if an atom of the slab has left its place, or if the adatom lies over 2 Å below where it would touch the slab from above (by covalent radii).", "doubts": ["Some of these results are doubtful; see the notes after them."], "energies_eV": {"barrier for hopping, in the easiest direction": {"rev-vdW-DF2": 0.64, "r²SCAN+rVV10": 0.866, "RPBE": 0.45}, "barrier for hopping, in any other direction": {"rev-vdW-DF2": 0.688, "r²SCAN+rVV10": 0.904, "RPBE": 0.479}, "adsorption energy": {"rev-vdW-DF2": -1.4, "r²SCAN+rVV10": -1.794, "RPBE": -0.827}}, "agreement_between_methods": ["The barrier for hopping spans 0.416 eV among these 3 methods, or 64% of their mean size.", "The adsorption energy spans 0.967 eV among these 3 methods, or 72% of their mean size.", "They agree on the sign of each energy that more than one of them gives."], "rates_per_second": {"about": "At 25, 100, 250 and 400 °C, for crossing one copy of that saddle from the site that its barrier counts from, by transition-state theory with no tunnelling or recrossing. Every method takes rev-vdW-DF2's prefactors, which treat the adatom alone, on a held slab, as a quantum harmonic oscillator. The prefactors haven't been checked against measurements, and an error of 0.1 eV in a barrier changes a rate 49-fold at 25 °C and 5.6-fold at 400 °C.", "hopping, in the easiest direction": {"prefactor": "2.3e13, 2.3e13, 2.3e13, 2.3e13 (from vibrations of 3.4, 3.8 and 3.8 THz at the site, and 0.6 and 3.7 THz across the saddle)", "rev-vdW-DF2": "3.5e2, 5.2e4, 1.5e7, 3.7e8", "r²SCAN+rVV10": "5.3e-2, 4.6e1, 1.0e5, 7.4e6", "RPBE": "5.7e5, 1.9e7, 1.0e9, 9.7e9", "fastest_over_slowest": "1.1e7, 4.2e5, 1.0e4, 1.3e3"}, "hopping, in any other direction": {"prefactor": "2.0e13, 2.0e13, 2.0e13, 2.0e13 (from vibrations of 3.4, 3.8 and 3.8 THz at the site, and 0.7 and 3.5 THz across the saddle)", "rev-vdW-DF2": "4.7e1, 1.0e4, 4.6e6, 1.4e8", "r²SCAN+rVV10": "1.1e-2, 1.2e1, 3.9e4, 3.4e6", "RPBE": "1.6e5, 6.8e6, 4.8e8, 5.1e9", "fastest_over_slowest": "1.5e7, 5.5e5, 1.2e4, 1.5e3"}}, "routes_in_rev-vdW-DF2": {"barrier for hopping, in the easiest direction": "On the corrected potential the route has 1 move, of 4.2 Å, and advances by (3.0, 3.0) Å.", "barrier for hopping, in any other direction": "On the corrected potential the route has 1 move, of 4.2 Å, and advances by (-3.0, 3.0) Å."}, "sites_and_saddles_in_rev-vdW-DF2": {"lowest site": {"nearest_neighbours_A": "2 Mo at 2.70, 2 Mo at 2.72", "height_over_the_clean_slab's_outermost_atom_A": 1.39, "most_displaced_atom_of_the_slab": "N, by 0.07 Å", "adatom's_Bader_charge_e": -0.12, "adatom's_Hirshfeld_moment_muB": 0.0, "change_in_the_work_function_eV": 0.09, "atoms_around_the_adatom_A": "Zn 0.00 0.00 0.00; Mo -1.51 1.51 -1.66; Mo 1.51 -1.51 -1.66; Mo 1.49 1.49 -1.72; Mo -1.49 -1.49 -1.72; N -0.01 3.05 -1.44; N 0.01 -3.05 -1.44; N 3.05 -0.01 -1.44; N -3.05 0.01 -1.44; Mo 0.00 0.00 -3.45"}, "saddle of the hop in the easiest direction": {"energy_over_the_lowest_site_eV": 0.64, "nearest_neighbours_A": "1 Mo at 2.62", "height_over_the_clean_slab's_outermost_atom_A": 2.27, "most_displaced_atom_of_the_slab": "N, by 0.06 Å", "adatom's_Bader_charge_e": 0.06, "adatom's_Hirshfeld_moment_muB": 0.0, "change_in_the_work_function_eV": -0.21, "adatom's_rough_share_of_the_motion_along_the_path": 1.0, "atoms_around_the_adatom_A": "Zn 0.00 0.00 0.00; Mo 0.02 -0.02 -2.62; N -1.51 1.50 -2.31; N 1.55 -1.55 -2.31; Mo 0.03 2.99 -2.56; Mo -3.00 -0.03 -2.56; Mo 3.04 -0.02 -2.56; Mo 0.01 -3.04 -2.56"}, "saddle of the hop in another direction": {"energy_over_the_lowest_site_eV": 0.688, "nearest_neighbours_A": "1 Mo at 2.65", "height_over_the_clean_slab's_outermost_atom_A": 2.38, "most_displaced_atom_of_the_slab": "N, by 0.06 Å", "adatom's_Bader_charge_e": 0.04, "adatom's_Hirshfeld_moment_muB": 0.0, "change_in_the_work_function_eV": -0.21, "adatom's_rough_share_of_the_motion_along_the_path": 1.0, "atoms_around_the_adatom_A": "Zn 0.00 0.00 0.00; Mo -0.12 -0.07 -2.65; N 1.40 1.45 -2.43; N -1.64 -1.59 -2.42; Mo 2.88 -0.07 -2.75; Mo -0.12 2.93 -2.75; Mo -0.12 -3.08 -2.76; Mo -3.13 -0.07 -2.76"}}, "clean_surface": {"work_function_eV": {"rev-vdW-DF2": 4.14, "r²SCAN+rVV10": 3.77, "RPBE": 3.64}, "top_layer's_d_band_centre_from_the_Fermi_level_eV": {"rev-vdW-DF2": {"Mo": -0.27}}, "largest_Hirshfeld_moment_of_an_atom_muB": {"rev-vdW-DF2": 0.0, "r²SCAN+rVV10": 0.51, "RPBE": 0.0}}, "free_atom": {"moment_muB": {"rev-vdW-DF2": 0.0, "r²SCAN+rVV10": 0.0, "RPBE": 0.0}}, "notes_on_the_results": {"doubts": ["The clean slab is magnetic in r²SCAN+rVV10 (up to 0.51 μB on an atom), but not in rev-vdW-DF2 and RPBE. That magnetism may be an error of the functional, which its values then carry."]}, "run_times": ["r²SCAN+rVV10 relaxation of a clean slab (96 atoms): 3,805 s on 16 vCPUs (AMD EPYC).", "rev-vdW-DF2 relaxation of a clean slab, 2 runs (96 atoms): 217 to 707 s each on 16 vCPUs (AMD EPYC).", "search for sites and paths on the learned potential PET-MAD-S v1.6.0 (97 atoms): 124 s on 8 vCPUs (Intel Xeon).", "rev-vdW-DF2 single points that steer the search in the DFT code, 4 runs (97 atoms): 134 to 577 s each on 16 vCPUs (Intel Xeon).", "search for sites and paths on the learned potential PET-OMAD-S v1.0.0, corrected to the DFT points so far, 4 runs (97 atoms): 102 to 457 s each on 8 vCPUs (AMD EPYC, Intel Xeon).", "rev-vdW-DF2 points that settle a minimum, and its search for lower states, in the DFT code (97 atoms): 714 s on 16 vCPUs (AMD EPYC).", "rev-vdW-DF2 points that settle a saddle, and its search for lower states, in the DFT code, 4 runs (97 atoms): 477 to 721 s each on 16 vCPUs (AMD EPYC, Intel Xeon).", "rev-vdW-DF2 single point of a clean slab, with the search for lower states, in the DFT code (96 atoms): 525 s on 16 vCPUs (AMD EPYC).", "rev-vdW-DF2 states of a free atom in the DFT code (1 atoms): 20 s on 8 vCPUs (AMD EPYC).", "rev-vdW-DF2 single points for the adatom's vibrations in the DFT code, 3 runs (97 atoms): 484 to 517 s each on 16 vCPUs (AMD EPYC 9755).", "r²SCAN+rVV10 single point of a clean slab, with the search for lower states, in the DFT code (96 atoms): 1,159 s on 16 vCPUs (AMD EPYC).", "r²SCAN+rVV10 states of a free atom in the DFT code (1 atoms): 29 s on 8 vCPUs (AMD EPYC).", "r²SCAN+rVV10 points that settle a minimum, and its search for lower states, in the DFT code (97 atoms): 526 s on 32 vCPUs (AMD EPYC).", "r²SCAN+rVV10 points that settle a saddle, and its search for lower states, in the DFT code, 2 runs (97 atoms): 782 to 1,121 s each on 32 vCPUs (AMD EPYC).", "RPBE relaxation of a clean slab, 2 runs (96 atoms): 234 to 774 s each on 16 vCPUs (AMD EPYC).", "RPBE single point of a clean slab, with the search for lower states, in the DFT code (96 atoms): 645 s on 16 vCPUs (AMD EPYC).", "RPBE states of a free atom in the DFT code (1 atoms): 15 s on 8 vCPUs (AMD EPYC).", "RPBE points that settle a minimum, and its search for lower states, in the DFT code (97 atoms): 817 s on 16 vCPUs (Intel Xeon).", "RPBE points that settle a saddle, and its search for lower states, in the DFT code, 2 runs (97 atoms): 589 to 609 s each on 16 vCPUs (AMD EPYC)."]}